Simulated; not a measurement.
{"formula": "AgMgVO4", "space_group": "Pnma", "property": "point defect", "of": {"defect": "N on O's site", "site": ["O", "8d", 0.1144, 0.5516, 0.6833]}, "method": {"name": "DD-RSH-CAM supercell at one k-point, with the atoms held where r²SCAN left them after a search in PBEsol, and corrected for its size", "program": "VASP 6.6.1, with our DFT code for the band gap and the permittivities, and pydefect 0.10.1 for the correction", "known_error": "Four deep acceptors' levels were 0.4 to 1.2 eV deeper than measured."}, "notes": ["Charges from +1 to −1 were calculated, in a supercell of 112 atoms whose images lie 11.6 Å apart. There, at one mean-value k-point, away from Γ, VASP relaxed twelve defect structures with PBEsol, and then, with r²SCAN, the best at each charge that the defect held. A relaxation stops, often at its first step in the second functional, once it is predicted to gain under 4 meV more in the first or 8 meV in the second, and that gain is counted. One that runs out of steps may have up to 50 meV left. The size correction (after Kumagai and Oba) uses a static permittivity of 13 to 30 by axis. Of three sites it is on the one that is lowest at a charge of −1, by 0.16 and 0.16 eV in PBEsol. Its other charges were started only there, and on another site its levels may differ.", "VASP then ran DD-RSH-CAM on four of the defect's structures and on the perfect cell, with the atoms held. Those are the states that were stable in r²SCAN or might become so, and the hybrid hasn't tested any other charge. The valence-band top is the perfect cell's highest level, moved by r²SCAN's step from its k-point to the true top, and the gap of 5.2 eV is DD-RSH-CAM's by our DFT code. DD-RSH-CAM's share of exact exchange falls from 100% at short range to 23% at long range, which is the inverse of the crystal's electronic permittivity, and is half way between at 0.3 Å. Where a band edge is made of d levels whose shell isn't full, DD-RSH-CAM's gap can be far too wide: by 1 to 3 eV in the monoxides from MnO to NiO (Liu et al., 2020, J. Phys.: Condens. Matter 32, 015502). In our tests it is 0.7 eV too wide in TiO₂, whose shell is empty, and in LiCoO₂, whose cobalt has no moment, it is 6.5 eV where HSE06 gives 4.2.", "Each charge's spin was chosen at a k-point that splits degenerate levels, and in PBEsol unless another came close there, so a higher one may be the true one. Only the nearest neighbours are listed, so longer bonds may be left out.", "The remaining notes are on the crystal's structure and ground state.", "r²SCAN puts Cu's and Ag's filled d levels too high, so such a compound's gap is typically 0.8 to 1.5 eV too narrow, and can close."], "caution": "Some of these results are doubtful; see the notes after them.", "structure": {"cell": {"a": 9.408, "b": 6.705, "c": 5.315}, "sites": [["Ag", "4c", 0.1507, 0.25, 0.4973], ["Mg", "4a", 0, 0, 0], ["V", "4c", 0.3218, 0.25, 0.023], ["O", "4c", 0.1348, 0.25, 0.0584], ["O", "4c", 0.3841, 0.25, 0.7141], ["O", "8d", 0.1144, 0.5516, 0.6833]], "relaxed_in": "r²SCAN", "starting_structure": "a calculated one from the Materials Project"}, "values": {"host_band_gap_eV": 5.24, "stable_charges": [1, 0, -1], "transition_levels": [{"charges": "+1/0", "above_valence_band_eV": 1.37, "below_conduction_band_eV": 3.87}, {"charges": "0/-1", "above_valence_band_eV": 1.98, "below_conduction_band_eV": 3.26}]}, "ground_state": {"method": "r²SCAN", "program": "our DFT code", "energy_above_hull_meV_per_atom": 11, "magnetic_order": "none"}, "notes_on_the_results": {"notes": ["As the Fermi level rises through the gap, the defect's charge goes from +1 to 0, then −1. (+1/0) lies 1.37 eV above the valence-band top and 3.87 eV below the conduction-band bottom. (0/−1) lies 1.98 eV above the valence-band top and 3.26 eV below the conduction-band bottom.", "Counting from the valence-band top, the study from r²SCAN's energies, in HSE06's gap of 3.8 eV, has (+1/0) at 0.94 eV; (0/−1) at 1.41 eV. That puts (+1/0) 2.88 eV and (0/−1) 2.40 eV below HSE06's conduction-band bottom.", "At a charge of −1, it has 1 V at 1.68 Å and 1 Mg at 2.06 Å, where O had 1 V at 1.69 Å and 1 Mg at 2.03 Å. At a charge of 0, with one unpaired electron and 45% of the atoms' spin on one N, it has 1 V at 1.74 Å and 1 Mg at 2.10 Å, where O had 1 V at 1.69 Å and 1 Mg at 2.03 Å, and lies 0.3 Å off the site. At a charge of +1, with two unpaired electrons and 36% of the atoms' spin on one N, it has 1 V at 1.79 Å, 1 Ag at 2.10 Å and 1 Mg at 2.14 Å, where O had 1 V at 1.69 Å, 1 Mg at 2.03 Å and 1 Ag at 2.28 Å, and lies 0.3 Å off the site.", "At a charge of +1, DD-RSH-CAM leaves a force of 2.6 eV/Å, net of any in the perfect cell, on an atom, so that state might gain up to some tenths of an eV by relaxing."]}, "run_times": {"this_property": ["Our DFT code, r²SCAN DFPT permittivity and Born charges with their ground state (28 atoms, 48 k-points, further k-points of its own for the field's response): 31 s on 16 vCPUs (AMD EPYC).", "Our DFT code, RPA@r²SCAN dielectric matrix at one q-point with its ground state (28 atoms, 2 k-points, 1,399 empty bands, 150 eV screening cutoff): 46 s on 16 vCPUs (AMD EPYC).", "Our DFT code, DD-RSH-CAM single point (28 atoms, 32 k-points): 2.6 min on 16 vCPUs (AMD EPYC).", "Our DFT code, DD-RSH-CAM's screened stand-in single point with band energies (28 atoms, 32 k-points, bands at 3 k-points): 3.5 min on 16 vCPUs (AMD EPYC).", "Our DFT code, r²SCAN single point (28 atoms, 36 k-points): 16 s on 4 vCPUs (AMD EPYC).", "Our DFT code, HSE06 single point with band energies (28 atoms, 32 k-points, bands at 3 k-points): 2.3 min on 16 vCPUs (AMD EPYC).", "Our DFT code, r²SCAN single point with band energies (28 atoms, 64 k-points, bands at 4 k-points): 22 s on 4 vCPUs (AMD EPYC).", "Our DFT code, r²SCAN DFPT Γ-point phonons, permittivity and Born charges with their ground state (28 atoms, 48 k-points, further k-points of its own for the field's response): 2.2 min on 16 vCPUs (AMD EPYC).", "pydefect, finite-size charge corrections, 20 runs: 2 to 6 s each on 4 vCPUs (AMD EPYC), summing to 61 s.", "Its runs, timed or not, include those on the perfect crystal, and the semilocal search for the defect's structures."]}}